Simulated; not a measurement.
{"series": "Ions by the loss of F from MF2Cl, in the gas", "what_changes": "the central atom, M", "about": "These values are gathered from the members' own records, and the series may have further members that aren't given here. A pair of members is compared in the methods that have both. The methods disagree on it if two put it in opposite orders, each by more than any stated margin, and it's otherwise too close to tell if one is within that margin. Signs are counted likewise. A percentage is null where the mean size is within the margin. Agreement between methods doesn't show that they're right.", "quantities": [{"quantity": "the threshold at 0 K of dissociative attachment, with the electron on what is lost, in eV", "methods_and_checks": ["A threshold is the least energy that an electron has to bring for the parts at rest, with no barrier or resonance calculated, and a negative one means that the step gives out energy. Single points in PySCF, in a triple-zeta basis with diffuse functions (quadruple zeta for CCSD(T)), on ωB97X-D3(BJ) structures, with a shared spin–orbit shift and, unless the value is vertical, zero-point energy. A member may never have been made. Each ion has the lowest form that any start reached. Other isomers weren't searched for, and may lie lower. Thresholds of attachment aren't checked against measurements."], "members": [{"member": "e⁻ + TiF2Cl → TiFCl + F⁻", "ωB97M-V": 2.84, "PBE0-D3(BJ)": 2.9, "r²SCAN-D4": 3.1, "B2GP-PLYP-D3(BJ)": 2.86, "CCSD(T)": 3.04}, {"member": "e⁻ + ZrF2Cl → ZrFCl + F⁻", "ωB97M-V": 3.57, "PBE0-D3(BJ)": 3.52, "r²SCAN-D4": 3.6, "B2GP-PLYP-D3(BJ)": 3.54, "CCSD(T)": 3.61}, {"member": "e⁻ + HfF2Cl → HfFCl + F⁻", "note": "In the reference determinant of CCSD(T), HfFCl is a mixture of spins (⟨S²⟩ is 0.48, against 0.00 for a pure singlet), which makes CCSD(T) less sure.", "ωB97M-V": 3.34, "PBE0-D3(BJ)": 3.55, "r²SCAN-D4": 3.74, "B2GP-PLYP-D3(BJ)": 3.44, "CCSD(T)": 3.39}, {"member": "e⁻ + NbF2Cl → NbFCl + F⁻", "ωB97M-V": 2.58, "PBE0-D3(BJ)": 2.55, "r²SCAN-D4": 2.63, "B2GP-PLYP-D3(BJ)": 2.51, "CCSD(T)": 2.52}, {"member": "e⁻ + MoF2Cl → MoFCl + F⁻", "ωB97M-V": 2.0, "PBE0-D3(BJ)": 2.01, "r²SCAN-D4": 2.1, "B2GP-PLYP-D3(BJ)": 1.97, "CCSD(T)": 1.97}, {"member": "e⁻ + WF2Cl → WFCl + F⁻", "note": "The methods disagree on the spin of WFCl: the quintet is lower in PBE0-D3(BJ) and r²SCAN-D4, by up to 0.44 eV. The relaxed WFCl is taken as the triplet in every method. The methods disagree on the spin of WFCl: the singlet is lower in r²SCAN-D4, by up to 0.13 eV. The relaxed WFCl is taken as the triplet in every method.", "ωB97M-V": 2.03, "PBE0-D3(BJ)": 2.45, "r²SCAN-D4": 2.71, "B2GP-PLYP-D3(BJ)": 2.11, "CCSD(T)": 2.12}, {"member": "e⁻ + RuF2Cl → RuFCl + F⁻", "ωB97M-V": 0.02, "PBE0-D3(BJ)": 0.14, "r²SCAN-D4": 0.41, "B2GP-PLYP-D3(BJ)": -0.02, "CCSD(T)": -0.02}, {"member": "e⁻ + CoF2Cl → CoFCl + F⁻", "ωB97M-V": -0.47, "PBE0-D3(BJ)": -0.22, "r²SCAN-D4": 0.42, "B2GP-PLYP-D3(BJ)": -0.59, "CCSD(T)": -0.25}, {"member": "e⁻ + RhF2Cl → RhFCl + F⁻", "ωB97M-V": -0.59, "PBE0-D3(BJ)": -0.35, "r²SCAN-D4": 0.13, "B2GP-PLYP-D3(BJ)": -0.47, "CCSD(T)": -0.45}, {"member": "e⁻ + IrF2Cl → IrFCl + F⁻", "ωB97M-V": -0.08, "PBE0-D3(BJ)": 0.11, "r²SCAN-D4": 0.26, "B2GP-PLYP-D3(BJ)": -0.08, "CCSD(T)": -0.09}, {"member": "e⁻ + BF2Cl → BFCl + F⁻", "ωB97M-V": 3.94, "PBE0-D3(BJ)": 3.81, "r²SCAN-D4": 3.76, "B2GP-PLYP-D3(BJ)": 3.81, "CCSD(T)": 3.89}, {"member": "e⁻ + AlF2Cl → AlFCl + F⁻", "ωB97M-V": 3.3, "PBE0-D3(BJ)": 3.12, "r²SCAN-D4": 3.19, "B2GP-PLYP-D3(BJ)": 3.22, "CCSD(T)": 3.34}, {"member": "e⁻ + GaF2Cl → GaFCl + F⁻", "ωB97M-V": 1.78, "PBE0-D3(BJ)": 1.76, "r²SCAN-D4": 1.79, "B2GP-PLYP-D3(BJ)": 1.81, "CCSD(T)": 1.93}, {"member": "e⁻ + InF2Cl → InFCl + F⁻", "ωB97M-V": 1.1, "PBE0-D3(BJ)": 1.03, "r²SCAN-D4": 1.07, "B2GP-PLYP-D3(BJ)": 1.01, "CCSD(T)": 1.15}, {"member": "e⁻ + CF2Cl → CFCl + F⁻", "ωB97M-V": 0.58, "PBE0-D3(BJ)": 0.95, "r²SCAN-D4": 0.96, "B2GP-PLYP-D3(BJ)": 0.65, "CCSD(T)": 0.54}, {"member": "e⁻ + SiF2Cl → SiFCl + F⁻", "ωB97M-V": 1.06, "PBE0-D3(BJ)": 1.37, "r²SCAN-D4": 1.57, "B2GP-PLYP-D3(BJ)": 1.25, "CCSD(T)": 1.24}, {"member": "e⁻ + GeF2Cl → GeFCl + F⁻", "ωB97M-V": -0.37, "PBE0-D3(BJ)": -0.2, "r²SCAN-D4": -0.06, "B2GP-PLYP-D3(BJ)": -0.32, "CCSD(T)": -0.3}, {"member": "e⁻ + SnF2Cl → SnFCl + F⁻", "ωB97M-V": -0.59, "PBE0-D3(BJ)": -0.5, "r²SCAN-D4": -0.35, "B2GP-PLYP-D3(BJ)": -0.71, "CCSD(T)": -0.61}, {"member": "e⁻ + PF2Cl → PFCl + F⁻", "ωB97M-V": 2.02, "PBE0-D3(BJ)": 1.9, "r²SCAN-D4": 1.92, "B2GP-PLYP-D3(BJ)": 1.86, "CCSD(T)": 1.97}, {"member": "e⁻ + AsF2Cl → AsFCl + F⁻", "ωB97M-V": 1.4, "PBE0-D3(BJ)": 1.38, "r²SCAN-D4": 1.44, "B2GP-PLYP-D3(BJ)": 1.34, "CCSD(T)": 1.45}, {"member": "e⁻ + SbF2Cl → SbFCl + F⁻", "ωB97M-V": 1.43, "PBE0-D3(BJ)": 1.43, "r²SCAN-D4": 1.52, "B2GP-PLYP-D3(BJ)": 1.41, "CCSD(T)": 1.53}, {"member": "e⁻ + SF2Cl → SFCl + F⁻", "ωB97M-V": -1.24, "PBE0-D3(BJ)": -0.97, "r²SCAN-D4": -0.75, "B2GP-PLYP-D3(BJ)": -1.27, "CCSD(T)": -1.34}], "agreement": {"margin": 0.05, "all methods": {"on_each_member's_sign": {"agree": 18, "disagree": 3, "too_close_to_tell": 1}, "on_each_pair's_order": {"agree": 211, "disagree": 7, "too_close_to_tell": 13}}, "PBE0-D3(BJ) against ωB97M-V": {"on_each_member's_sign": {"agree": 20, "disagree": 1, "too_close_to_tell": 1}, "on_each_pair's_order": {"agree": 220, "disagree": 0, "too_close_to_tell": 11}, "mean_difference": 0.095, "mean_absolute_difference_as_percent_of_the_mean_size": 9.2, "mean_absolute_difference_in_changes_between_members_as_percent_of_their_mean_size": 11.1}, "r²SCAN-D4 against ωB97M-V": {"on_each_member's_sign": {"agree": 18, "disagree": 3, "too_close_to_tell": 1}, "on_each_pair's_order": {"agree": 215, "disagree": 6, "too_close_to_tell": 10}, "mean_difference": 0.25, "mean_absolute_difference_as_percent_of_the_mean_size": 17.5, "mean_absolute_difference_in_changes_between_members_as_percent_of_their_mean_size": 18.5}, "B2GP-PLYP-D3(BJ) against ωB97M-V": {"on_each_member's_sign": {"agree": 21, "disagree": 0, "too_close_to_tell": 1}, "on_each_pair's_order": {"agree": 222, "disagree": 1, "too_close_to_tell": 8}, "mean_difference": -0.0145, "mean_absolute_difference_as_percent_of_the_mean_size": 4.5, "mean_absolute_difference_in_changes_between_members_as_percent_of_their_mean_size": 5.8}, "CCSD(T) against ωB97M-V": {"on_each_member's_sign": {"agree": 21, "disagree": 0, "too_close_to_tell": 1}, "on_each_pair's_order": {"agree": 221, "disagree": 0, "too_close_to_tell": 10}, "mean_difference": 0.0445, "mean_absolute_difference_as_percent_of_the_mean_size": 4.9, "mean_absolute_difference_in_changes_between_members_as_percent_of_their_mean_size": 5.9}}}, {"quantity": "the threshold at 0 K of dissociative ionisation, in eV", "methods_and_checks": ["A threshold is the least energy that an electron has to bring for the parts at rest, with no barrier or resonance calculated, and a negative one means that the step gives out energy. Single points in PySCF, in a triple-zeta basis with diffuse functions (quadruple zeta for CCSD(T)), on ωB97X-D3(BJ) structures, with a shared spin–orbit shift and, unless the value is vertical, zero-point energy. A member may never have been made. Each ion has the lowest form that any start reached. Other isomers weren't searched for, and may lie lower. The check that follows covers only the members that are marked as within it. On 16 measured thresholds of dissociative ionisation (of halomethanes, three hydrides and three carbonyls), ωB97M-V is off by a mean of 0.25 eV (2.1%), which passes the limit of 3% that was set beforehand, as do its trends."], "members": [{"member": "e⁻ + TiF2Cl → TiFCl⁺ + F + 2 e⁻", "note": "In PBE0-D3(BJ) and r²SCAN-D4, TiFCl⁺ slid away from the electronic state that it started in.", "ωB97M-V": 14.15, "PBE0-D3(BJ)": 14.07, "r²SCAN-D4": 14.27, "B2GP-PLYP-D3(BJ)": 14.2, "CCSD(T)": 14.36}, {"member": "e⁻ + ZrF2Cl → ZrFCl⁺ + F + 2 e⁻", "ωB97M-V": 14.05, "PBE0-D3(BJ)": 13.96, "r²SCAN-D4": 14.08, "B2GP-PLYP-D3(BJ)": 14.11, "CCSD(T)": 14.18}, {"member": "e⁻ + HfF2Cl → HfFCl⁺ + F + 2 e⁻", "ωB97M-V": 14.33, "PBE0-D3(BJ)": 14.22, "r²SCAN-D4": 14.4, "B2GP-PLYP-D3(BJ)": 14.33, "CCSD(T)": 14.39}, {"member": "e⁻ + NbF2Cl → NbFCl⁺ + F + 2 e⁻", "ωB97M-V": 13.89, "PBE0-D3(BJ)": 13.86, "r²SCAN-D4": 14.09, "B2GP-PLYP-D3(BJ)": 13.95, "CCSD(T)": 14.04}, {"member": "e⁻ + MoF2Cl → MoFCl⁺ + F + 2 e⁻", "ωB97M-V": 14.08, "PBE0-D3(BJ)": 13.97, "r²SCAN-D4": 14.03, "B2GP-PLYP-D3(BJ)": 14.0, "CCSD(T)": 14.03}, {"member": "e⁻ + WF2Cl → WFCl⁺ + F + 2 e⁻", "ωB97M-V": 13.84, "PBE0-D3(BJ)": 13.72, "r²SCAN-D4": 13.81, "B2GP-PLYP-D3(BJ)": 13.75, "CCSD(T)": 13.73}, {"member": "e⁻ + RuF2Cl → RuFCl⁺ + F + 2 e⁻", "ωB97M-V": 13.46, "PBE0-D3(BJ)": 13.38, "r²SCAN-D4": 13.49, "B2GP-PLYP-D3(BJ)": 13.39, "CCSD(T)": 13.48}, {"member": "e⁻ + CoF2Cl → CoFCl⁺ + F + 2 e⁻", "ωB97M-V": 13.76, "PBE0-D3(BJ)": 13.58, "r²SCAN-D4": 13.77, "B2GP-PLYP-D3(BJ)": 13.64, "CCSD(T)": 13.84}, {"member": "e⁻ + RhF2Cl → RhFCl⁺ + F + 2 e⁻", "note": "The methods disagree on the spin of RhFCl⁺: the quintet is lower in r²SCAN-D4, by up to 0.16 eV. The relaxed RhFCl⁺ is taken as the triplet in every method.", "ωB97M-V": 13.33, "PBE0-D3(BJ)": 13.31, "r²SCAN-D4": 13.64, "B2GP-PLYP-D3(BJ)": 13.32, "CCSD(T)": 13.45}, {"member": "e⁻ + IrF2Cl → IrFCl⁺ + F + 2 e⁻", "ωB97M-V": 13.54, "PBE0-D3(BJ)": 13.34, "r²SCAN-D4": 13.52, "B2GP-PLYP-D3(BJ)": 13.43, "CCSD(T)": 13.46}, {"member": "e⁻ + BF2Cl → BFCl⁺ + F + 2 e⁻", "ωB97M-V": 15.0, "PBE0-D3(BJ)": 15.01, "r²SCAN-D4": 15.07, "B2GP-PLYP-D3(BJ)": 15.01, "CCSD(T)": 15.09}, {"member": "e⁻ + AlF2Cl → AlFCl⁺ + F + 2 e⁻", "ωB97M-V": 14.74, "PBE0-D3(BJ)": 14.67, "r²SCAN-D4": 14.82, "B2GP-PLYP-D3(BJ)": 14.77, "CCSD(T)": 14.87}, {"member": "e⁻ + GaF2Cl → GaFCl⁺ + F + 2 e⁻", "ωB97M-V": 13.74, "PBE0-D3(BJ)": 13.65, "r²SCAN-D4": 13.85, "B2GP-PLYP-D3(BJ)": 13.77, "CCSD(T)": 13.89}, {"member": "e⁻ + InF2Cl → InFCl⁺ + F + 2 e⁻", "ωB97M-V": 12.92, "PBE0-D3(BJ)": 12.79, "r²SCAN-D4": 12.98, "B2GP-PLYP-D3(BJ)": 12.9, "CCSD(T)": 13.02}, {"member": "e⁻ + CF2Cl → CFCl⁺ + F + 2 e⁻", "ωB97M-V": 14.04, "PBE0-D3(BJ)": 14.07, "r²SCAN-D4": 14.08, "B2GP-PLYP-D3(BJ)": 13.99, "CCSD(T)": 14.05}, {"member": "e⁻ + SiF2Cl → SiFCl⁺ + F + 2 e⁻", "ωB97M-V": 14.51, "PBE0-D3(BJ)": 14.55, "r²SCAN-D4": 14.67, "B2GP-PLYP-D3(BJ)": 14.59, "CCSD(T)": 14.7}, {"member": "e⁻ + GeF2Cl → GeFCl⁺ + F + 2 e⁻", "ωB97M-V": 13.69, "PBE0-D3(BJ)": 13.64, "r²SCAN-D4": 13.81, "B2GP-PLYP-D3(BJ)": 13.72, "CCSD(T)": 13.81}, {"member": "e⁻ + SnF2Cl → SnFCl⁺ + F + 2 e⁻", "ωB97M-V": 13.16, "PBE0-D3(BJ)": 13.04, "r²SCAN-D4": 13.23, "B2GP-PLYP-D3(BJ)": 13.11, "CCSD(T)": 13.23}, {"member": "e⁻ + PF2Cl → PFCl⁺ + F + 2 e⁻", "ωB97M-V": 13.94, "PBE0-D3(BJ)": 13.95, "r²SCAN-D4": 14.04, "B2GP-PLYP-D3(BJ)": 13.93, "CCSD(T)": 13.99}, {"member": "e⁻ + AsF2Cl → AsFCl⁺ + F + 2 e⁻", "ωB97M-V": 13.51, "PBE0-D3(BJ)": 13.47, "r²SCAN-D4": 13.6, "B2GP-PLYP-D3(BJ)": 13.49, "CCSD(T)": 13.58}, {"member": "e⁻ + SbF2Cl → SbFCl⁺ + F + 2 e⁻", "ωB97M-V": 13.23, "PBE0-D3(BJ)": 13.14, "r²SCAN-D4": 13.29, "B2GP-PLYP-D3(BJ)": 13.19, "CCSD(T)": 13.28}, {"member": "e⁻ + SF2Cl → SFCl⁺ + F + 2 e⁻", "ωB97M-V": 11.74, "PBE0-D3(BJ)": 11.79, "r²SCAN-D4": 11.96, "B2GP-PLYP-D3(BJ)": 11.69, "CCSD(T)": 11.71}], "agreement": {"margin": 0.05, "all methods": {"on_each_member's_sign": {"agree": 22, "disagree": 0}, "on_each_pair's_order": {"agree": 205, "disagree": 8, "too_close_to_tell": 18}}, "PBE0-D3(BJ) against ωB97M-V": {"on_each_member's_sign": {"agree": 22, "disagree": 0}, "on_each_pair's_order": {"agree": 216, "disagree": 1, "too_close_to_tell": 14}, "mean_difference": -0.0668, "mean_absolute_difference_as_percent_of_the_mean_size": 0.6, "mean_absolute_difference_in_changes_between_members_as_percent_of_their_mean_size": 10.6}, "r²SCAN-D4 against ωB97M-V": {"on_each_member's_sign": {"agree": 22, "disagree": 0}, "on_each_pair's_order": {"agree": 208, "disagree": 3, "too_close_to_tell": 20}, "mean_difference": 0.0841, "mean_absolute_difference_as_percent_of_the_mean_size": 0.7, "mean_absolute_difference_in_changes_between_members_as_percent_of_their_mean_size": 12.7}, "B2GP-PLYP-D3(BJ) against ωB97M-V": {"on_each_member's_sign": {"agree": 22, "disagree": 0}, "on_each_pair's_order": {"agree": 216, "disagree": 1, "too_close_to_tell": 14}, "mean_difference": -0.0168, "mean_absolute_difference_as_percent_of_the_mean_size": 0.4, "mean_absolute_difference_in_changes_between_members_as_percent_of_their_mean_size": 9.1}, "CCSD(T) against ωB97M-V": {"on_each_member's_sign": {"agree": 22, "disagree": 0}, "on_each_pair's_order": {"agree": 210, "disagree": 3, "too_close_to_tell": 18}, "mean_difference": 0.0695, "mean_absolute_difference_as_percent_of_the_mean_size": 0.7, "mean_absolute_difference_in_changes_between_members_as_percent_of_their_mean_size": 13.0}}}, {"quantity": "the threshold at 0 K of dissociative attachment, with the electron on what remains, in eV", "methods_and_checks": ["A threshold is the least energy that an electron has to bring for the parts at rest, with no barrier or resonance calculated, and a negative one means that the step gives out energy. Single points in PySCF, in a triple-zeta basis with diffuse functions (quadruple zeta for CCSD(T)), on ωB97X-D3(BJ) structures, with a shared spin–orbit shift and, unless the value is vertical, zero-point energy. A member may never have been made. Each ion has the lowest form that any start reached. Other isomers weren't searched for, and may lie lower. Thresholds of attachment aren't checked against measurements."], "members": [{"member": "e⁻ + TiF2Cl → TiFCl⁻ + F", "note": "The methods disagree on the spin of TiFCl⁻: the quartet is lower in PBE0-D3(BJ) and r²SCAN-D4, by up to 0.04 eV. The relaxed TiFCl⁻ is taken as the doublet in every method. In the reference determinant of B2GP-PLYP-D3(BJ), TiFCl⁻ is a mixture of spins (⟨S²⟩ is 0.93, against 0.75 for a pure doublet), which makes B2GP-PLYP-D3(BJ) less sure.", "ωB97M-V": 4.94, "PBE0-D3(BJ)": 5.11, "r²SCAN-D4": 5.38, "B2GP-PLYP-D3(BJ)": 5.14, "CCSD(T)": 5.15}, {"member": "e⁻ + ZrF2Cl → ZrFCl⁻ + F", "note": "The methods disagree on the spin of ZrFCl⁻: the quartet is lower in r²SCAN-D4, by up to 0.04 eV. The relaxed ZrFCl⁻ is taken as the doublet in every method.", "ωB97M-V": 5.56, "PBE0-D3(BJ)": 5.65, "r²SCAN-D4": 5.92, "B2GP-PLYP-D3(BJ)": 5.59, "CCSD(T)": 5.53}, {"member": "e⁻ + HfF2Cl → HfFCl⁻ + F", "ωB97M-V": 5.57, "PBE0-D3(BJ)": 5.64, "r²SCAN-D4": 5.93, "B2GP-PLYP-D3(BJ)": 5.64, "CCSD(T)": 5.57}, {"member": "e⁻ + NbF2Cl → NbFCl⁻ + F", "note": "The methods disagree on the spin of NbFCl⁻: the quintet is lower in PBE0-D3(BJ) and r²SCAN-D4, by up to 0.17 eV. The relaxed NbFCl⁻ is taken as the triplet in every method.", "ωB97M-V": 4.66, "PBE0-D3(BJ)": 4.84, "r²SCAN-D4": 5.12, "B2GP-PLYP-D3(BJ)": 4.73, "CCSD(T)": 4.63}, {"member": "e⁻ + MoF2Cl → MoFCl⁻ + F", "ωB97M-V": 3.49, "PBE0-D3(BJ)": 3.32, "r²SCAN-D4": 3.52, "B2GP-PLYP-D3(BJ)": 3.44, "CCSD(T)": 3.35}, {"member": "e⁻ + WF2Cl → WFCl⁻ + F", "note": "The methods disagree on the spin of WFCl⁻: the sextet is lower in r²SCAN-D4, by up to 0.02 eV. The relaxed WFCl⁻ is taken as the quartet in every method.", "ωB97M-V": 3.82, "PBE0-D3(BJ)": 4.04, "r²SCAN-D4": 4.35, "B2GP-PLYP-D3(BJ)": 3.92, "CCSD(T)": 3.81}, {"member": "e⁻ + RuF2Cl → RuFCl⁻ + F", "ωB97M-V": 0.99, "PBE0-D3(BJ)": 1.23, "r²SCAN-D4": 1.53, "B2GP-PLYP-D3(BJ)": 1.0, "CCSD(T)": 1.0}, {"member": "e⁻ + CoF2Cl → CoFCl⁻ + F", "note": "In the reference determinant of CCSD(T), CoFCl⁻ is a mixture of spins (⟨S²⟩ is 2.19, against 2.00 for a pure triplet), which makes CCSD(T) and B2GP-PLYP-D3(BJ) less sure.", "ωB97M-V": 0.55, "PBE0-D3(BJ)": 0.83, "r²SCAN-D4": 1.29, "B2GP-PLYP-D3(BJ)": 0.64, "CCSD(T)": 0.84}, {"member": "e⁻ + RhF2Cl → RhFCl⁻ + F", "ωB97M-V": -0.2, "PBE0-D3(BJ)": 0.07, "r²SCAN-D4": 0.51, "B2GP-PLYP-D3(BJ)": -0.13, "CCSD(T)": -0.11}, {"member": "e⁻ + IrF2Cl → IrFCl⁻ + F", "ωB97M-V": 0.49, "PBE0-D3(BJ)": 0.6, "r²SCAN-D4": 0.87, "B2GP-PLYP-D3(BJ)": 0.43, "CCSD(T)": 0.39}, {"member": "e⁻ + BF2Cl → BFCl⁻ + F", "ωB97M-V": 5.81, "PBE0-D3(BJ)": 5.86, "r²SCAN-D4": 5.93, "B2GP-PLYP-D3(BJ)": 5.91, "CCSD(T)": 5.81}, {"member": "e⁻ + AlF2Cl → AlFCl⁻ + F", "ωB97M-V": 4.35, "PBE0-D3(BJ)": 4.26, "r²SCAN-D4": 4.52, "B2GP-PLYP-D3(BJ)": 4.48, "CCSD(T)": 4.48}, {"member": "e⁻ + GaF2Cl → GaFCl⁻ + F", "ωB97M-V": 2.07, "PBE0-D3(BJ)": 2.08, "r²SCAN-D4": 2.2, "B2GP-PLYP-D3(BJ)": 2.21, "CCSD(T)": 2.25}, {"member": "e⁻ + InF2Cl → InFCl⁻ + F", "ωB97M-V": 1.18, "PBE0-D3(BJ)": 1.1, "r²SCAN-D4": 1.23, "B2GP-PLYP-D3(BJ)": 1.08, "CCSD(T)": 1.19}, {"member": "e⁻ + CF2Cl → CFCl⁻ + F", "ωB97M-V": 2.93, "PBE0-D3(BJ)": 3.02, "r²SCAN-D4": 3.0, "B2GP-PLYP-D3(BJ)": 2.91, "CCSD(T)": 2.89}, {"member": "e⁻ + SiF2Cl → SiFCl⁻ + F", "ωB97M-V": 3.73, "PBE0-D3(BJ)": 3.69, "r²SCAN-D4": 3.91, "B2GP-PLYP-D3(BJ)": 3.85, "CCSD(T)": 3.85}, {"member": "e⁻ + GeF2Cl → GeFCl⁻ + F", "ωB97M-V": 1.88, "PBE0-D3(BJ)": 1.85, "r²SCAN-D4": 2.01, "B2GP-PLYP-D3(BJ)": 1.94, "CCSD(T)": 1.95}, {"member": "e⁻ + SnF2Cl → SnFCl⁻ + F", "ωB97M-V": 1.4, "PBE0-D3(BJ)": 1.34, "r²SCAN-D4": 1.52, "B2GP-PLYP-D3(BJ)": 1.33, "CCSD(T)": 1.4}, {"member": "e⁻ + PF2Cl → PFCl⁻ + F", "ωB97M-V": 4.13, "PBE0-D3(BJ)": 4.04, "r²SCAN-D4": 4.19, "B2GP-PLYP-D3(BJ)": 4.1, "CCSD(T)": 4.1}, {"member": "e⁻ + AsF2Cl → AsFCl⁻ + F", "ωB97M-V": 3.26, "PBE0-D3(BJ)": 3.22, "r²SCAN-D4": 3.4, "B2GP-PLYP-D3(BJ)": 3.29, "CCSD(T)": 3.31}, {"member": "e⁻ + SbF2Cl → SbFCl⁻ + F", "note": "The methods disagree on the spin of SbFCl⁻: the triplet is lower in r²SCAN-D4, by up to 0.03 eV. The relaxed SbFCl⁻ is taken as the singlet in every method.", "ωB97M-V": 3.1, "PBE0-D3(BJ)": 3.08, "r²SCAN-D4": 3.29, "B2GP-PLYP-D3(BJ)": 3.17, "CCSD(T)": 3.22}, {"member": "e⁻ + SF2Cl → SFCl⁻ + F", "ωB97M-V": 0.36, "PBE0-D3(BJ)": 0.38, "r²SCAN-D4": 0.53, "B2GP-PLYP-D3(BJ)": 0.2, "CCSD(T)": 0.23}], "agreement": {"margin": 0.05, "all methods": {"on_each_member's_sign": {"agree": 21, "disagree": 1}, "on_each_pair's_order": {"agree": 221, "disagree": 3, "too_close_to_tell": 7}}, "PBE0-D3(BJ) against ωB97M-V": {"on_each_member's_sign": {"agree": 21, "disagree": 1}, "on_each_pair's_order": {"agree": 228, "disagree": 1, "too_close_to_tell": 2}, "mean_difference": 0.0536, "mean_absolute_difference_as_percent_of_the_mean_size": 3.8, "mean_absolute_difference_in_changes_between_members_as_percent_of_their_mean_size": 6.8}, "r²SCAN-D4 against ωB97M-V": {"on_each_member's_sign": {"agree": 21, "disagree": 1}, "on_each_pair's_order": {"agree": 223, "disagree": 3, "too_close_to_tell": 5}, "mean_difference": 0.276, "mean_absolute_difference_as_percent_of_the_mean_size": 9.4, "mean_absolute_difference_in_changes_between_members_as_percent_of_their_mean_size": 10.9}, "B2GP-PLYP-D3(BJ) against ωB97M-V": {"on_each_member's_sign": {"agree": 22, "disagree": 0}, "on_each_pair's_order": {"agree": 230, "disagree": 0, "too_close_to_tell": 1}, "mean_difference": 0.0364, "mean_absolute_difference_as_percent_of_the_mean_size": 2.8, "mean_absolute_difference_in_changes_between_members_as_percent_of_their_mean_size": 4.6}, "CCSD(T) against ωB97M-V": {"on_each_member's_sign": {"agree": 22, "disagree": 0}, "on_each_pair's_order": {"agree": 228, "disagree": 0, "too_close_to_tell": 3}, "mean_difference": 0.035, "mean_absolute_difference_as_percent_of_the_mean_size": 2.8, "mean_absolute_difference_in_changes_between_members_as_percent_of_their_mean_size": 5.6}}}]}